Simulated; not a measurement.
{"formula": "TlCoVCl6", "space_group": "C2", "property": "refractive index and optical absorption", "method": {"name": "r²SCAN+U+rVV10 by independent particles, moved to HSE06's gap, without excitons, local fields, phonons or spin–orbit coupling", "program": "dft", "known_error": "We have no test on magnets, and in our tests on 54 other crystals with direct gaps over 1.2 eV, it missed the refractive index measured below the gap by 3% on average."}, "notes": ["In a magnet one shift for all transitions is crude, and those within an ion's own shell, which colour many such crystals, are missing. If p, d or f levels of Tl form a band edge, spin–orbit coupling mixes them, which can brighten a weak or forbidden transition, though not one that parity forbids, and can shrink the spread between polarisations.", "The onsets share the error of HSE06's gap. In our tests on 44 magnetic insulators of 3d metals, HSE06 missed the measured gap, mostly an edge of absorption, by 0.7 eV on average, and was usually too wide.", "The remaining notes are on the crystal's structure and ground state.", "In our tests on five chlorides and bromides, the gap in r²SCAN with a U was up to 1.5 eV too narrow.", "r²SCAN+U+rVV10 can choose the wrong magnetic order, or give one to a crystal that really has none.", "With a U, an order of the d orbitals can distort a crystal far more than it really does."], "caution": "The crystal's structure or ground state is in some doubt; see the notes after the results.", "values": {"refractive_index_at_long_wavelengths": 1.89, "electronic_permittivity": 3.56, "refractive_index_at_589_nm": 1.95, "refractive_index_at_589_nm_by_polarisation": {"at 33° from a": 1.92, "along b": 1.95, "at 34° from c": 1.98}, "birefringence_at_long_wavelengths": 0.042, "birefringence_at_589_nm": 0.061, "abbe_number": 17, "onset_of_direct_absorption_at_1_per_μm_eV": 2.87, "onset_above_band_gap_eV": 0.13, "onset_of_direct_absorption_at_10_per_μm_eV": 4.22, "direct_absorption_at_589_nm_per_μm": 0, "efficiency_of_an_ideal_solar_cell_0.5_μm_thick_by_direct_absorption_percent": 5.6}, "structure": {"cell": {"a": 6.291, "b": 10.858, "c": 6.94, "beta": 90.89}, "sites": [["Tl", "2a", 0, 0, 0], ["Co", "2b", 0, 0.669, 0.5], ["V", "2b", 0, 0.3331, 0.5], ["Cl", "4c", 0.1199, 0.4988, 0.703], ["Cl", "4c", 0.1823, 0.1903, 0.7008], ["Cl", "4c", 0.1894, 0.8184, 0.6975]], "relaxed_in": "r²SCAN+U+rVV10 (U = 2.3 eV on Co and 1 eV on V)", "starting_structure": "a calculated one from the Alexandria database"}, "ground_state": {"method": "r²SCAN+U+rVV10", "program": "dft", "energy_above_hull_meV_per_atom": 35, "magnetic_order": "antiferromagnetic", "kind_of_order_is_decided_in_this_method": false}, "notes_on_the_results": {"notes": ["Every transition is moved up by 1.28 eV, which makes the least direct gap 2.78 eV, as in HSE06. The band gap in HSE06 is 2.74 eV, and without phonons nothing is absorbed between the two.", "The transition across r²SCAN+U+rVV10's least direct gap is weak: its Kane energy 2|p|²/m is 0.02 eV, as a mean over polarisations. No transition at that point up to 3.0 eV higher has a mean Kane energy of 1 eV.", "Some polarisation reaches 1 per μm at 2.80 eV, and at 2.90 eV all of them do, a spread of 0.10 eV. The first polarisation lies along c and the last along b, 90° apart.", "Up to 10 eV, the mean ε₂, smoothed by 0.1 eV, has peaks of 0.60 at 3.6 eV and 4.4 at 7.1 eV.", "Sunlight (AM1.5G) offers 3.6 mA/cm² above the band gap of 2.74 eV, of which a film 500 nm thick on a mirror, with no reflection at its front, absorbs 2.5. With only the radiative loss of a perfect absorber with that gap, a film's efficiency would be 5.6%.", "The remaining notes are on the crystal's structure and ground state.", "The crystal's relaxation began in space group P312 with 9 atoms in the primitive cell, and didn't keep that symmetry.", "The magnetic order is undecided, since the lowest states are too close to rank with confidence.", "The gap depends on the order: in r²SCAN+U+rVV10 and on the same k-points, another state, with a net moment of 1.0 μB per formula unit, has a gap that is 0.18 eV narrower."]}, "run_times": {"this_property": ["HSE06 single point with band energies (18 atoms, 18 k-points, bands at 4 k-points, spin-polarised): 54 s on 16 vCPUs (Intel Xeon).", "r²SCAN+U+rVV10 single point with independent-particle optics (18 atoms, 96 k-points, 191 bands, k·p interpolation between the k-points, spin-polarised): 2.1 min on 16 vCPUs (Intel Xeon).", "r²SCAN+U+rVV10 single point with independent-particle optics (18 atoms, 96 k-points, 1 k-point for the optics, 48 empty bands, spin-polarised): 93 s on 16 vCPUs (Intel Xeon).", "Together these used 74 vCPU-minutes."]}}